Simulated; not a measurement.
{"material": "Al₀.₂₅Ga₀.₇₅N/In₀.₀₆₂₅Al₀.₈₇₅Ga₀.₀₆₂₅N on GaN(0001)", "family": "junctions of wurtzite nitrides and oxides", "design": {"substrate": "GaN", "face": "0001", "first": "Al0.25Ga0.75N", "second": "In0.0625Al0.875Ga0.0625N"}, "junction": "Al₀.₂₅Ga₀.₇₅N/In₀.₀₆₂₅Al₀.₈₇₅Ga₀.₀₆₂₅N on GaN(0001)", "substrate": "GaN", "face": "0001", "method": "VASP. Each layer is strained to the substrate's lattice and relaxed in r²SCAN+rVV10. Its band edges are HSE06's, plus the shift that spin–orbit coupling gives the valence edge in r²SCAN. A superlattice of the two, relaxed in r²SCAN, lines them up. An alloy's conduction edge is the centre of its lowest unfolded valley.", "check_against_measurements": {"summary": "Against ten measured wurtzite junctions, all with GaN or ZnO as one side, changes in the barrier for holes were worse than predicting none. That comes from ScAlN on GaN, which missed a second-hand value (Jin et al., 2020, as quoted by Lonergan et al., 2026) by 0.79 eV. Our DFT code gives the same barrier within 0.01, and the cause is unchecked. Scandium was left out of these rules after that was seen. The other nine missed by 0.07 on average, where their measured barriers average only 0.11 and none is over 0.25, so they miss the bar too. Of four barriers for electrons, two came out at about half the measured value, and one at over twice it. Larger barriers are unchecked, and the gaps weren't scored.", "properties": {"barrier for electrons": {"bar": "missed, with only four measured junctions against the six needed, which were 0.18 eV off on barriers that average 0.33", "least_change_taken_as_resolved": "0.35 eV"}, "barrier for holes": {"bar": "missed, with an error in a change of 0.25 eV, or 0.09 without one junction with scandium, where predicting no change has 0.17 and the bar is half of that", "least_change_taken_as_resolved": "0.35 eV"}}, "failed": {"barrier for holes, counting one junction with scandium, which was then left out of the family": "an error in a change of 0.25 eV, against a bar of 0.09 and 0.17 for predicting no change"}}, "limits": "The atoms are at rest and the interfaces abrupt. Each layer is taken as coherent and uniform, whether or not it could be grown so. This method's gaps are mostly too small, by up to about 0.3 eV in cubic III–V compounds, 0.5 in cubic II–VI ones and 0.9 in ZnO, so it can close a narrow gap that is really open. On this polar face the layers' polarisation gives them fields. The barriers are the steps at the interfaces, without those. An alloy's small cell can split its top valence bands without any strain, which lifts its valence edge. The small cell also mixes the valleys, so the conduction edge can lie 0.3 eV above the cell's lowest level, and is then uncertain by about 0.1. The line-up is the mean over two cuts of the alloy's cell, of which the first is shown.", "definition": "A barrier is the step in energy that a carrier meets in passing from the first layer into the second, as the mean of the superlattice's two interfaces. For electrons it is the second layer's conduction edge less the first's, and for holes the first layer's valence edge less the second's.", "barriers_eV": {"HSE06": {"electrons": 0.616, "holes": 0.308}, "HSE06 with spin–orbit coupling": {"electrons": 0.616, "holes": 0.309}}, "alignment_as_calculated": "of type I, with both carriers in the first layer, though its smaller barrier is near enough to zero for the method's error to change the type", "fields_along_0001_in_the_superlattices_layers_MV_per_cm": [-2.9, 3.8], "first_layer": {"material": "Al0.25Ga0.75N", "cell": "one special quasirandom structure of 32 atoms", "unstrained_a_by_Vegards_law_A": 3.162, "mean_strain_in_plane_percent": 0.63, "strain_along_growth_axis_percent": -0.18, "mean_tensile_stress_in_plane_GPa": 3.1, "mean_bond_lengths_A": {"Al–N": 1.901, "Ga–N": 1.952}, "band_gap_eV": {"HSE06": 3.684, "HSE06 with spin–orbit coupling": 3.683}, "HSE06_valleys_above_conduction_edge_eV": {"Γ": [0.0], "U": [1.89, 1.89, 1.88], "K": [2.65], "M": [2.69, 2.66, 2.66]}, "r2SCAN_splitting_of_top_two_valence_bands_by_strain_and_the_cells_low_symmetry_eV": 0.035, "structure_before_relaxing": {"cell_A": [[6.364, 0.0, 0.0], [-3.182, 5.511, 0.0], [0.0, 0.0, 10.217]], "symbols": ["Al", "N", "Ga", "N", "Ga", "N", "Ga", "N", "Ga", "N", "Al", "N", "Ga", "N", "Ga", "N", "Ga", "N", "Ga", "N", "Al", "N", "Ga", "N", "Ga", "N", "Ga", "N", "Al", "N", "Ga", "N"], "positions_A": [[0.0, 1.837, 1.277], [0.0, 1.837, 3.193], [1.591, 0.919, 3.831], [1.591, 0.919, 0.639], [0.0, 1.837, 6.386], [0.0, 1.837, 8.302], [1.591, 0.919, 8.94], [1.591, 0.919, 5.747], [-1.591, 4.593, 1.277], [-1.591, 4.593, 3.193], [0.0, 3.674, 3.831], [0.0, 3.674, 0.639], [-1.591, 4.593, 6.386], [-1.591, 4.593, 8.302], [0.0, 3.674, 8.94], [0.0, 3.674, 5.747], [3.182, 1.837, 1.277], [3.182, 1.837, 3.193], [4.773, 0.919, 3.831], [4.773, 0.919, 0.639], [3.182, 1.837, 6.386], [3.182, 1.837, 8.302], [4.773, 0.919, 8.94], [4.773, 0.919, 5.747], [1.591, 4.593, 1.277], [1.591, 4.593, 3.193], [3.182, 3.674, 3.831], [3.182, 3.674, 0.639], [1.591, 4.593, 6.386], [1.591, 4.593, 8.302], [3.182, 3.674, 8.94], [3.182, 3.674, 5.747]]}, "structure_after_relaxing": {"cell_A": [[6.364, 0.0, 0.0], [-3.182, 5.511, 0.0], [0.0, 0.0, 10.238]], "symbols": ["Al", "N", "Ga", "N", "Ga", "N", "Ga", "N", "Ga", "N", "Al", "N", "Ga", "N", "Ga", "N", "Ga", "N", "Ga", "N", "Al", "N", "Ga", "N", "Ga", "N", "Ga", "N", "Al", "N", "Ga", "N"], "positions_A": [[-0.002, 1.839, 1.278], [-0.004, 1.877, 3.183], [1.586, 0.923, 3.83], [1.555, 0.938, 0.673], [0.0, 1.843, 6.38], [-0.0, 1.839, 8.323], [1.593, 0.923, 8.95], [1.625, 0.94, 5.781], [-1.59, 4.59, 1.278], [-1.56, 4.571, 3.239], [0.001, 3.669, 3.828], [0.002, 3.634, 0.667], [-1.582, 4.59, 6.378], [-1.586, 4.593, 8.329], [0.007, 3.675, 8.951], [0.037, 3.692, 5.725], [3.183, 1.837, 1.269], [3.184, 1.839, 3.212], [4.776, 0.92, 3.839], [4.809, 0.936, 0.664], [3.184, 1.836, 6.385], [3.182, 1.833, 8.281], [4.771, 0.915, 8.94], [4.74, 0.9, 5.8], [1.589, 4.593, 1.28], [1.558, 4.574, 3.233], [3.179, 3.674, 3.85], [3.179, 3.676, 0.641], [1.586, 4.591, 6.372], [1.585, 4.593, 8.271], [3.175, 3.673, 8.927], [3.148, 3.654, 5.81]]}}, "second_layer": {"material": "In0.0625Al0.875Ga0.0625N", "cell": "one special quasirandom structure of 32 atoms", "unstrained_a_by_Vegards_law_A": 3.134, "mean_strain_in_plane_percent": 1.53, "strain_along_growth_axis_percent": -0.75, "mean_tensile_stress_in_plane_GPa": 6.8, "mean_bond_lengths_A": {"Al–N": 1.91, "Ga–N": 1.962, "In–N": 2.098}, "band_gap_eV": {"HSE06": 4.607, "HSE06 with spin–orbit coupling": 4.608}, "HSE06_valleys_above_conduction_edge_eV": {"Γ": [0.0], "U": [1.33, 1.34, 1.33], "K": [1.68], "M": [2.01, 1.97, 2.01]}, "r2SCAN_splitting_of_top_two_valence_bands_by_strain_and_the_cells_low_symmetry_eV": 0.11, "structure_before_relaxing": {"cell_A": [[6.364, 0.0, 0.0], [-3.182, 5.511, 0.0], [0.0, 0.0, 9.969]], "symbols": ["Al", "N", "In", "N", "Al", "N", "Al", "N", "Ga", "N", "Al", "N", "Al", "N", "Al", "N", "Al", "N", "Al", "N", "Al", "N", "Al", "N", "Al", "N", "Al", "N", "Al", "N", "Al", "N"], "positions_A": [[0.0, 1.837, 1.246], [0.0, 1.837, 3.115], [1.591, 0.919, 3.738], [1.591, 0.919, 0.623], [0.0, 1.837, 6.23], [0.0, 1.837, 8.1], [1.591, 0.919, 8.723], [1.591, 0.919, 5.607], [-1.591, 4.593, 1.246], [-1.591, 4.593, 3.115], [0.0, 3.674, 3.738], [0.0, 3.674, 0.623], [-1.591, 4.593, 6.23], [-1.591, 4.593, 8.1], [0.0, 3.674, 8.723], [0.0, 3.674, 5.607], [3.182, 1.837, 1.246], [3.182, 1.837, 3.115], [4.773, 0.919, 3.738], [4.773, 0.919, 0.623], [3.182, 1.837, 6.23], [3.182, 1.837, 8.1], [4.773, 0.919, 8.723], [4.773, 0.919, 5.607], [1.591, 4.593, 1.246], [1.591, 4.593, 3.115], [3.182, 3.674, 3.738], [3.182, 3.674, 0.623], [1.591, 4.593, 6.23], [1.591, 4.593, 8.1], [3.182, 3.674, 8.723], [3.182, 3.674, 5.607]]}, "structure_after_relaxing": {"cell_A": [[6.364, 0.0, 0.0], [-3.182, 5.511, 0.0], [0.0, 0.0, 9.984]], "symbols": ["Al", "N", "In", "N", "Al", "N", "Al", "N", "Ga", "N", "Al", "N", "Al", "N", "Al", "N", "Al", "N", "Al", "N", "Al", "N", "Al", "N", "Al", "N", "Al", "N", "Al", "N", "Al", "N"], "positions_A": [[-0.02, 1.848, 1.179], [-0.128, 1.913, 3.066], [1.591, 0.93, 3.729], [1.591, 0.959, 0.633], [-0.018, 1.844, 6.27], [-0.016, 1.842, 8.163], [1.591, 0.921, 8.693], [1.591, 0.919, 5.861], [-1.591, 4.572, 1.185], [-1.591, 4.446, 3.13], [-0.005, 3.664, 3.723], [0.049, 3.663, 0.608], [-1.591, 4.571, 6.266], [-1.591, 4.577, 8.165], [0.01, 3.677, 8.705], [-0.002, 3.667, 5.647], [3.202, 1.848, 1.179], [3.31, 1.913, 3.066], [4.773, 0.934, 3.709], [4.773, 0.904, 0.626], [3.2, 1.844, 6.27], [3.198, 1.842, 8.163], [4.773, 0.909, 8.715], [4.773, 0.924, 5.636], [1.591, 4.594, 1.222], [1.591, 4.593, 3.152], [3.187, 3.664, 3.723], [3.133, 3.663, 0.608], [1.591, 4.594, 6.206], [1.591, 4.596, 8.111], [3.172, 3.677, 8.705], [3.184, 3.667, 5.647]]}}, "superlattice_before_relaxing": {"cell_A": [[6.364, 0.0, 0.0], [-3.182, 5.511, 0.0], [0.0, 0.0, 30.333]], "symbols": ["Al", "N", "Ga", "N", "Ga", "N", "Ga", "N", "Ga", "N", "Al", "N", "Ga", "N", "Ga", "N", "Ga", "N", "Ga", "N", "Al", "N", "Ga", "N", "Ga", "N", "Ga", "N", "Al", "N", "Ga", "N", "Al", "N", "Ga", "N", "Ga", "N", "Al", "N", "Ga", "N", "Ga", "N", "Ga", "N", "Ga", "N", "Al", "N", "In", "N", "Al", "N", "Al", "N", "Ga", "N", "Al", "N", "Al", "N", "Al", "N", "Al", "N", "Al", "N", "Al", "N", "Al", "N", "Al", "N", "Al", "N", "Al", "N", "Al", "N", "Al", "N", "In", "N", "Ga", "N", "Al", "N", "Al", "N", "Al", "N", "Al", "N", "Al", "N"], "positions_A": [[-0.002, 1.839, 1.278], [-0.004, 1.877, 3.183], [1.586, 0.923, 3.83], [1.555, 0.938, 0.673], [0.0, 1.843, 6.38], [-0.0, 1.839, 8.323], [1.593, 0.923, 8.95], [1.625, 0.94, 5.781], [-1.59, 4.59, 1.278], [-1.56, 4.571, 3.239], [0.001, 3.669, 3.828], [0.002, 3.634, 0.667], [-1.582, 4.59, 6.378], [-1.586, 4.593, 8.329], [0.007, 3.675, 8.951], [0.037, 3.692, 5.725], [3.183, 1.837, 1.269], [3.184, 1.839, 3.212], [4.776, 0.92, 3.839], [4.809, 0.936, 0.664], [3.184, 1.836, 6.385], [3.182, 1.833, 8.281], [4.771, 0.915, 8.94], [4.74, 0.9, 5.8], [1.589, 4.593, 1.28], [1.558, 4.574, 3.233], [3.179, 3.674, 3.85], [3.179, 3.676, 0.641], [1.586, 4.591, 6.372], [1.585, 4.593, 8.271], [3.175, 3.673, 8.927], [3.148, 3.654, 5.81], [-0.002, 1.839, 11.515], [-0.004, 1.877, 13.421], [1.586, 0.923, 14.068], [1.555, 0.938, 10.91], [-1.59, 4.59, 11.516], [-1.56, 4.571, 13.477], [0.001, 3.669, 14.066], [0.002, 3.634, 10.905], [3.183, 1.837, 11.507], [3.184, 1.839, 13.45], [4.776, 0.92, 14.077], [4.809, 0.936, 10.902], [1.589, 4.593, 11.518], [1.558, 4.574, 13.471], [3.179, 3.674, 14.088], [3.179, 3.676, 10.879], [-0.02, 1.848, 16.536], [-0.128, 1.913, 18.423], [1.591, 0.93, 19.086], [1.591, 0.959, 15.99], [-0.018, 1.844, 21.627], [-0.016, 1.842, 23.52], [1.591, 0.921, 24.05], [1.591, 0.919, 21.218], [-1.591, 4.572, 16.542], [-1.591, 4.446, 18.487], [-0.005, 3.664, 19.079], [0.049, 3.663, 15.965], [-1.591, 4.571, 21.623], [-1.591, 4.577, 23.522], [0.01, 3.677, 24.062], [-0.002, 3.667, 21.004], [3.202, 1.848, 16.536], [3.31, 1.913, 18.423], [4.773, 0.934, 19.066], [4.773, 0.904, 15.983], [3.2, 1.844, 21.627], [3.198, 1.842, 23.52], [4.773, 0.909, 24.071], [4.773, 0.924, 20.993], [1.591, 4.594, 16.579], [1.591, 4.593, 18.508], [3.187, 3.664, 19.079], [3.133, 3.663, 15.965], [1.591, 4.594, 21.563], [1.591, 4.596, 23.468], [3.172, 3.677, 24.062], [3.184, 3.667, 21.004], [-0.02, 1.848, 26.52], [-0.128, 1.913, 28.407], [1.591, 0.93, 29.07], [1.591, 0.959, 25.974], [-1.591, 4.572, 26.526], [-1.591, 4.446, 28.471], [-0.005, 3.664, 29.064], [0.049, 3.663, 25.949], [3.202, 1.848, 26.52], [3.31, 1.913, 28.407], [4.773, 0.934, 29.05], [4.773, 0.904, 25.967], [1.591, 4.594, 26.563], [1.591, 4.593, 28.493], [3.187, 3.664, 29.064], [3.133, 3.663, 25.949]]}, "superlattice_after_relaxing": {"cell_A": [[6.364, 0.0, 0.0], [-3.182, 5.511, 0.0], [0.0, 0.0, 30.333]], "symbols": ["Al", "N", "Ga", "N", "Ga", "N", "Ga", "N", "Ga", "N", "Al", "N", "Ga", "N", "Ga", "N", "Ga", "N", "Ga", "N", "Al", "N", "Ga", "N", "Ga", "N", "Ga", "N", "Al", "N", "Ga", "N", "Al", "N", "Ga", "N", "Ga", "N", "Al", "N", "Ga", "N", "Ga", "N", "Ga", "N", "Ga", "N", "Al", "N", "In", "N", "Al", "N", "Al", "N", "Ga", "N", "Al", "N", "Al", "N", "Al", "N", "Al", "N", "Al", "N", "Al", "N", "Al", "N", "Al", "N", "Al", "N", "Al", "N", "Al", "N", "Al", "N", "In", "N", "Ga", "N", "Al", "N", "Al", "N", "Al", "N", "Al", "N", "Al", "N"], "positions_A": [[-0.021, 1.847, 1.316], [-0.022, 1.886, 3.216], [1.582, 0.924, 3.816], [1.554, 0.934, 0.863], [0.001, 1.844, 6.374], [-0.002, 1.841, 8.321], [1.591, 0.924, 8.939], [1.623, 0.943, 5.779], [-1.588, 4.559, 1.309], [-1.562, 4.558, 3.268], [0.002, 3.673, 3.845], [0.002, 3.622, 0.629], [-1.585, 4.596, 6.372], [-1.588, 4.596, 8.327], [0.002, 3.676, 8.941], [0.039, 3.697, 5.74], [3.208, 1.845, 1.302], [3.194, 1.846, 3.243], [4.773, 0.914, 3.859], [4.815, 0.938, 0.626], [3.18, 1.837, 6.381], [3.179, 1.836, 8.28], [4.769, 0.919, 8.928], [4.738, 0.898, 5.818], [1.589, 4.59, 1.256], [1.553, 4.574, 3.227], [3.171, 3.678, 3.866], [3.182, 3.669, 0.611], [1.585, 4.593, 6.382], [1.583, 4.595, 8.279], [3.175, 3.674, 8.919], [3.143, 3.657, 5.826], [-0.003, 1.841, 11.495], [-0.003, 1.878, 13.401], [1.581, 0.928, 14.059], [1.553, 0.94, 10.902], [-1.59, 4.596, 11.503], [-1.559, 4.578, 13.468], [0.005, 3.67, 14.036], [-0.002, 3.636, 10.897], [3.18, 1.837, 11.492], [3.18, 1.837, 13.441], [4.778, 0.917, 14.045], [4.806, 0.94, 10.893], [1.585, 4.596, 11.493], [1.553, 4.578, 13.443], [3.171, 3.68, 14.047], [3.18, 3.678, 10.876], [-0.023, 1.857, 16.555], [-0.129, 1.918, 18.432], [1.59, 0.928, 19.093], [1.589, 0.963, 16.034], [-0.016, 1.843, 21.631], [-0.013, 1.841, 23.514], [1.594, 0.92, 24.049], [1.593, 0.918, 21.216], [-1.583, 4.567, 16.552], [-1.587, 4.444, 18.489], [-0.004, 3.666, 19.095], [0.046, 3.656, 15.932], [-1.59, 4.572, 21.628], [-1.589, 4.576, 23.516], [0.012, 3.676, 24.061], [0.001, 3.668, 21.006], [3.205, 1.85, 16.56], [3.312, 1.913, 18.435], [4.774, 0.933, 19.075], [4.775, 0.911, 16.006], [3.202, 1.844, 21.628], [3.2, 1.842, 23.512], [4.774, 0.908, 24.07], [4.776, 0.922, 20.992], [1.585, 4.592, 16.58], [1.588, 4.592, 18.505], [3.188, 3.665, 19.086], [3.138, 3.661, 15.995], [1.594, 4.593, 21.57], [1.594, 4.594, 23.465], [3.175, 3.675, 24.063], [3.185, 3.669, 21.0], [-0.016, 1.846, 26.511], [-0.125, 1.909, 28.386], [1.589, 0.928, 29.076], [1.595, 0.958, 25.961], [-1.586, 4.572, 26.522], [-1.586, 4.447, 28.457], [-0.003, 3.658, 29.048], [0.051, 3.661, 25.938], [3.203, 1.845, 26.518], [3.31, 1.906, 28.398], [4.78, 0.932, 29.037], [4.775, 0.902, 25.955], [1.592, 4.593, 26.556], [1.591, 4.592, 28.474], [3.188, 3.664, 29.039], [3.136, 3.66, 25.942]]}, "run_times": ["r²SCAN+rVV10 relaxation of a strained layer in VASP, 2 runs (32 atoms): 1,188 to 1,285 s each on 16 vCPUs (AMD EPYC).", "r²SCAN and HSE06 levels of a strained layer in VASP, 2 runs (32 atoms): 694 to 2,444 s each on 16 vCPUs (AMD EPYC).", "r²SCAN levels of a strained layer, without and with spin–orbit coupling, in VASP, 2 runs (32 atoms): 376 to 875 s each on 16 vCPUs (AMD EPYC, Intel Xeon).", "r²SCAN relaxation of the superlattice in VASP, 2 runs (96 atoms): 1,088 to 3,505 s each on 60 vCPUs (AMD EPYC, Intel Xeon)."]}